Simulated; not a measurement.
{"formula": "Ir", "space_group": "Fm-3m", "property": "optical response and colour of a metal", "method": {"name": "r²SCAN", "program": "dft", "known_error": "In our tests on 21 metals, its reflectance near 633 nm missed the measured one by 4 percentage points in the median, but by 19 to 28 in copper, TiN and AuAl₂, and in an earlier test by 38 in VN."}, "notes": ["The spectrum is that of independent particles, without local fields or spin–orbit coupling. The free electrons' damping isn't calculated, but taken as 0.1 eV. The transitions between bands are smeared by 0.1 eV, and their lifetimes, which would smooth peaks and dips, are left out.", "A reflectance is a flat surface's at normal incidence, and the colour is that of its mirror reflection in daylight. They and ε are means over polarisations. The film is free-standing and has that mean ε, and the sunlight is AM1.5G. The sphere is far smaller than the wavelength, and a value for a range is a mean over photon energy.", "The lowest plasmon is taken as the first energy at which ε₁ rises through zero with an ε₂ under 2, or under 5 if that zero is sharp."], "caution": "The crystal's structure or ground state is in some doubt; see the notes after the results.", "structure": {"cell": {"a": 3.844}, "sites": [["Ir", "4a", 0, 0, 0]], "relaxed_in": "r²SCAN", "starting_structure": "a measured one from the Crystallography Open Database"}, "values": {"unscreened_plasma_energy_of_free_electrons_eV": 10.8, "lowest_plasmon_eV": null, "interband_onset_eV": null, "reflectance_percent": {"450 nm": 75, "550 nm": 73, "633 nm": 74, "650 nm": 74}, "permittivity_at_633_nm": {"ε1": -21, "ε2": 36}, "interband_ε2": {"0.5 eV": 47, "0.75 eV": 51, "1 eV": 42, "1.25 eV": 37, "1.5 eV": 33, "2 eV": 34, "3 eV": 18, "5 eV": 7.3}, "plasmonic_quality_−ε1/ε2_at_633_nm": 0.58, "colour_CIELAB": {"L*": 89, "a*": 1, "b*": -1, "C*": 1}, "sunlight_absorbed_by_an_opaque_piece_percent": 20, "daylight_through_a_10_nm_film_percent": 10, "absorption_of_a_small_sphere_in_water_um2_per_um3": {"400 to 700 nm": 7.0, "700 to 1350 nm": 1.9}, "mean_interband_ε2_from_800_to_2500_nm": 42}, "ground_state": {"method": "r²SCAN", "program": "dft", "energy_above_hull_meV_per_atom": 0, "magnetic_order": "none"}, "notes_on_the_results": {"notes": ["The mean ε₁ first rises through zero at 8.11 eV, but with an ε₂ of 3.0 that is too damped to count as a plasmon. With such a loss a zero counts only if its width is under a fifth of its energy, and this one's is 3.38 eV. The mean ε has no plasmon up to 24 eV.", "Up to 8 eV, the mean ε₂ of the transitions between bands has a local peak of 53 at 0.7 eV. It is already over 1 at 0.3 eV, the lowest energy that is looked at, so no onset is given.", "The absorption of a small sphere of it in water has no strong, clear peak between 0.5 and 5 eV, but rises to 35 μm² per μm³ by 5 eV. The sphere's plasmon needs ε₁ near −3.5 and a small ε₂.", "The remaining notes are on the crystal's structure and ground state.", "Learned potentials relaxed some other structures of this formula and put them higher, and DFT didn't calculate them, so one may still be lower."]}, "run_times": {"this_property": ["r²SCAN single point with independent-particle optics (1 atom, 16×16×16 k-mesh, 11 empty bands): 20 s on 4 vCPUs (AMD EPYC)."]}}